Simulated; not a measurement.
{"formula": "Ni10GaB3", "space_group": "Fm-3m", "property": "plasma frequency and Fermi velocity", "method": {"name": "r²SCAN", "program": "The DFT code and BoltzTraP2 26.3.1", "known_error": "In our tests on 28 metals, its plasma frequencies missed the measured ones by 13% in the median and were mostly too high, most of all in the magnets Fe and FeSn, at 1.7 and 2.6 times the measured."}, "notes": ["BoltzTraP2 interpolated the bands from 195 irreducible k-points. The sums over the Fermi surface are at 300 K, without spin–orbit coupling. The plasma frequency is Drude's, unscreened. All electrons are taken to have one mean free path λ, which isn't calculated. Correlations that make electrons heavier are left out."], "values": {"plasma_frequency_eV": 2.38, "rms_fermi_velocity_1e5_m_per_s": 2.0, "resistivity_times_mean_free_path_1e-16_ohm_m2": 20.0}, "structure": {"cell": {"a": 10.332}, "sites": [["Ni", "32f", 0.3822, 0.3822, 0.3822], ["Ni", "48h", 0, 0.1669, 0.1669], ["Ga", "8c", 0.25, 0.25, 0.25], ["B", "24e", 0.273, 0, 0]], "relaxed_in": "r²SCAN", "starting_structure": "a calculated one from the Alexandria database"}, "ground_state": {"method": "r²SCAN", "program": "dft", "energy_above_hull_meV_per_atom": 30, "magnetic_order": "none"}, "notes_on_the_results": {"notes": ["On their own k-mesh, these sums have 0.53 states per eV and atom at the Fermi level."]}, "run_times": {"this_property": ["r²SCAN single point with band energies, 7 runs (28 atoms, 6×6×6 k-mesh): from 8 s (bands at 35 k-points) to 2.4 min (bands at 320 k-points) on 16 vCPUs, summing to 6.8 min.", "BoltzTraP2, band interpolation and Boltzmann transport, 4 runs (28 atoms, 17 bands): from 7 s (20 irreducible k-points) to 8 s (195 irreducible k-points) on 4 vCPUs (AMD EPYC), summing to 29 s.", "Together these used 1.9 vCPU-hours."]}}